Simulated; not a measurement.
{"formula": "C14H12N2O4S", "space_group": "P2_1", "property": "Bader charges", "method": {"name": "r²SCAN+rVV10, with Bader's analysis of the density", "program": "our DFT code", "known_error": "In our tests on over 100 crystals, our DFT code's and VASP's mean charges of an element differed by 0.01 e in the median, and by about 0.3 e at most, in perchlorates, where our DFT code's match a calculation with all the electrons."}, "notes": ["Sites are numbered by element in the order of the structure's list, and are given only where an element's atoms differ by 0.05 e or more.", "A Bader charge is not an oxidation state: in a salt it's usually smaller, and in an alloy it also counts how the atoms share the space.", "Our own script averages the atoms' charges, and gives any maximum of the density on a bond between two like atoms of a non-metal or metalloid to those atoms.", "The remaining notes are on the crystal's structure and ground state.", "In a crystal of molecules, the gap in r²SCAN+rVV10 was typically 35 to 45% narrower than by G₀W₀ in our tests."], "structure": {"cell": {"a": 6.658, "b": 7.257, "c": 13.542, "beta": 96.06}, "sites": [["C", "2a", 0.0291, 0, 0.0175], ["C", "2a", 0.1718, 0.1995, 0.6422], ["C", "2a", 0.1979, 0.3865, 0.661], ["C", "2a", 0.203, 0.9227, 0.082], ["C", "2a", 0.2041, 0.0778, 0.7212], ["C", "2a", 0.2486, 0.9713, 0.1881], ["C", "2a", 0.2479, 0.4577, 0.7551], ["C", "2a", 0.2646, 0.1478, 0.8156], ["C", "2a", 0.2667, 0.829, 0.2576], ["C", "2a", 0.2724, 0.1537, 0.2199], ["C", "2a", 0.2849, 0.336, 0.8338], ["C", "2a", 0.3069, 0.868, 0.3583], ["C", "2a", 0.3144, 0.1925, 0.3204], ["C", "2a", 0.3314, 0.0499, 0.3897], ["H", "2a", 0.0433, 0.4132, 0.0409], ["H", "2a", 0.0655, 0.6015, 0.9513], ["H", "2a", 0.124, 0.1514, 0.568], ["H", "2a", 0.1846, 0.9311, 0.7093], ["H", "2a", 0.2486, 0.7848, 0.0625], ["H", "2a", 0.2499, 0.6871, 0.2325], ["H", "2a", 0.2645, 0.2636, 0.1655], ["H", "2a", 0.2648, 0.6042, 0.7665], ["H", "2a", 0.3176, 0.7568, 0.4121], ["H", "2a", 0.3341, 0.3339, 0.3452], ["H", "2a", 0.3327, 0.3871, 0.9078], ["H", "2a", 0.3656, 0.081, 0.468], ["O", "2a", 0.1692, 0.4484, 0.4932], ["O", "2a", 0.1718, 0.68, 0.594], ["O", "2a", 0.2703, 0.8094, 0.8801], ["O", "2a", 0.4415, 0.5126, 0.0635], ["N", "2a", 0.1769, 0.5145, 0.5769], ["N", "2a", 0.2341, 0.0683, 0.007], ["S", "2a", 0.3442, 0.9897, 0.9108]], "relaxed_in": "r²SCAN+rVV10", "starting_structure": "a measured one from the Crystallography Open Database"}, "values": {"mean_charges_e": {"C": 0.02, "H": 0.1, "O": -0.93, "N": -0.41, "S": 3.09}, "charges_of_unlike_sites_e": {"C1": 0.21, "C2": 0.03, "C3": 0.21, "C4": 0.21, "C5": 0.01, "C6": -0.01, "C7": 0.04, "C8": -0.22, "C9": -0.04, "C10": -0.03, "C11": 0.01, "C12": -0.04, "C13": -0.02, "C14": -0.04, "H1": 0.1, "H2": 0.11, "H3": 0.13, "H4": 0.13, "H5": 0.11, "H6": 0.04, "H7": 0.07, "H8": 0.16, "H9": 0.07, "H10": 0.06, "H11": 0.13, "H12": 0.05, "O1": -0.49, "O2": -0.48, "O3": -1.38, "O4": -1.37, "N1": 0.37, "N2": -1.2}, "mean_basin_volumes_Å3": {"C": 10.5, "H": 6.2, "O": 17.4, "N": 10.0, "S": 5.8}}, "ground_state": {"method": "r²SCAN+rVV10", "program": "our DFT code", "energy_above_hull_meV_per_atom": 372, "magnetic_order": "none"}, "notes_on_the_results": {"notes": ["The basins leave out 3% of the cell, where the density is under 0.001 electrons per bohr³."]}, "run_times": {"this_property": ["Our DFT code, r²SCAN+rVV10 single point with Bader charges (66 atoms, 75 k-points): 34 s on 16 vCPUs (AMD EPYC)."]}}